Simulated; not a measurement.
{"material": "amorphous Hf₄₂Si₃₁Zr₂₇ oxide", "family": "amorphous high-κ oxides", "design": {"base": "Hf", "second": "Zr", "second_percent": 27, "third": "Si", "third_percent": 31, "fourth": null, "fourth_percent": 0, "nitrogen": 0}, "nominal_atomic_percent": {"Hf": 14.0, "O": 66.67, "Si": 10.33, "Zr": 9.0}, "method": "One cell of this glass, which learned potentials quenched from the melt and DFT then relaxed. One cell's values scatter about the glass's. Springs kept the hot anions from pairing. So fast a quench leaves more disorder than a real glass has, and the composition may really crystallise or unmix. VASP then calculated the cells in r²SCAN+rVV10 at one k-point, without spin. A cell counts as relaxed if no force is over 0.15 eV/Å. A learned potential proposes how the ions follow a strain or a field, and directions in which it slides are pinned. That can leave one cell's modulus a fifth too high. The moduli are Voigt's averages, an upper bound. Neighbours are counted within 1.32 times the cation's usual distance to its three nearest anions, and their means are over the cations. The mean bond length averages each kind of bond's median. The formation energy is from the elements' crystals and molecules, whose runs had their own cutoff and k-meshes, with no correction. The electrons' responses are plain r²SCAN's. The spectrum is of independent electrons on a finer mesh, with the empty bands raised by HSE06's shift. Tauc's line is fitted where α is 30,000 to 200,000 per cm, and no gap is given where it ends well below the cells' lowest transitions. The index is at 633 nm, from ε∞ in a finite field, with that spectrum's dispersion.", "check_against_measurements": {"summary": "Against measurements on dense films and bulk glasses of oxides and oxynitrides, this method's mean error, and its root-mean-square error in a change, were: density 1% low and 5% (45 cases); Young's modulus 18% low and 21% (29 cases); index 1% high and 3% (34 cases); dielectric constant κ 3% low and 37% (76 cases); Tauc gap 13% low and 23% (31 cases, and 1 with no value). Over amorphous materials of all sorts, they were 1% high and 2% for 50 bond lengths, and 1% high and 13% for 53 coordination numbers. No formation energy or thermal conductivity was compared.", "properties": {"density": {"bar": "met", "least_change_taken_as_resolved": "12%"}, "Young's modulus": {"bar": "missed, with an error in a change of 21% (23% among films), against a bar of 11% and 64% for predicting no change", "least_change_taken_as_resolved": "26%"}, "refractive index": {"bar": "missed, with an error in a change of 4.1% among films, against a bar of 3.5% and 19% for predicting no change", "least_change_taken_as_resolved": "7%"}, "dielectric constant κ": {"bar": "missed, with an error in a change of 37% (45% among films), against a bar of 15% and 90% for predicting no change", "least_change_taken_as_resolved": "57%"}, "Tauc gap": {"bar": "missed, with an error in a change of 23%, against a bar of 9% and 39% for predicting no change", "least_change_taken_as_resolved": "26%"}, "mean bond length": {"bar": "missed, with an error in a change of 2.7% among films, against a bar of 2% and 22% for predicting no change", "least_change_taken_as_resolved": "4%"}, "mean coordination number": {"bar": "missed, with an error in a change of 13% (15% among films), against a bar of 10% and 69% for predicting no change", "least_change_taken_as_resolved": "17%"}}}, "atoms_in_the_cell": {"Hf": 14, "O": 66, "Si": 10, "Zr": 9}, "density_g_per_cm3": 5.757, "youngs_modulus_gpa": 93.522, "mean_coordination": 5.485, "mean_bond_length_angstrom": 2.005, "formation_energy_ev_per_atom": -3.433, "static_dielectric_constant": 12.452, "refractive_index": 1.887, "tauc_gap_ev": 5.493, "bulk_modulus_gpa": 71.921, "shear_modulus_gpa": 36.439, "electronic_dielectric_constant": 3.469, "hse06_gap_between_levels_at_gamma_ev": 5.314, "failures": [], "structure_from_the_learned_potential": {"cubic_cell_side_angstrom": 11.046, "positions_angstrom": {"Hf": [[9.662, 9.5, 8.235], [9.885, 10.336, 2.969], [3.463, 4.32, 4.943], [1.235, 6.738, 3.255], [4.797, 6.781, 3.004], [3.111, 8.224, 0.574], [2.197, 8.714, 8.549], [2.657, 4.794, 1.19], [6.277, 1.602, 5.06], [8.625, 7.003, 3.031], [2.683, 3.142, 9.31], [4.623, 6.949, 6.831], [6.565, 0.478, 7.943], [5.34, 2.561, 2.385]], "O": [[0.519, 10.421, 4.018], [1.447, 8.69, 10.452], [7.489, 9.676, 8.092], [9.446, 3.288, 0.429], [1.544, 4.84, 9.028], [1.683, 6.755, 1.058], [4.558, 8.602, 2.188], [3.781, 7.714, 9.809], [1.944, 10.677, 8.577], [2.5, 0.064, 2.347], [8.908, 0.888, 2.531], [10.403, 0.214, 8.499], [6.68, 6.741, 2.486], [6.101, 4.142, 9.064], [2.595, 6.792, 7.56], [0.621, 7.029, 5.053], [11.044, 5.639, 7.259], [9.32, 9.083, 10.209], [5.393, 1.087, 0.763], [2.101, 8.558, 2.907], [3.048, 5.555, 3.202], [4.389, 6.465, 4.95], [9.098, 3.989, 9.002], [1.862, 3.287, 4.34], [0.847, 4.766, 2.469], [6.475, 7.97, 6.682], [7.525, 0.18, 5.86], [3.229, 1.531, 10.504], [5.097, 0.124, 9.179], [6.81, 5.439, 0.196], [10.533, 7.221, 2.49], [4.124, 2.758, 8.059], [8.325, 9.106, 3.522], [8.371, 5.016, 2.47], [8.672, 7.418, 8.012], [7.233, 2.685, 3.737], [6.904, 8.036, 9.966], [3.055, 10.227, 4.775], [3.415, 2.975, 1.841], [3.788, 4.551, 10.449], [5.472, 4.69, 2.585], [1.041, 2.196, 8.71], [10.117, 3.559, 4.001], [5.54, 9.279, 4.713], [3.869, 8.912, 6.892], [2.349, 4.482, 6.562], [8.646, 7.651, 1.009], [10.665, 9.669, 1.399], [6.426, 2.476, 6.946], [8.611, 6.972, 5.032], [0.721, 0.642, 10.766], [5.6, 0.675, 3.3], [4.99, 4.786, 6.662], [10.468, 6.107, 10.582], [5.888, 6.645, 8.41], [4.678, 2.828, 4.478], [4.059, 10.128, 0.284], [9.497, 9.219, 6.203], [6.97, 3.265, 1.266], [1.456, 3.479, 0.127], [4.188, 6.434, 1.013], [0.302, 8.393, 7.909], [5.002, 0.247, 6.328], [7.151, 9.792, 0.855], [0.344, 2.182, 2.382], [7.493, 1.504, 9.328]], "Si": [[1.567, 5.479, 7.529], [4.452, 0.483, 10.582], [2.024, 10.099, 3.535], [7.955, 8.681, 11.035], [5.445, 3.592, 7.67], [7.128, 7.877, 8.276], [4.368, 9.945, 5.669], [0.568, 3.446, 3.424], [6.888, 5.003, 1.772], [0.78, 0.648, 9.132]], "Zr": [[8.954, 2.849, 2.48], [7.589, 9.215, 5.447], [1.76, 1.513, 1.132], [10.799, 7.861, 0.448], [7.737, 3.269, 10.166], [5.199, 5.969, 10.192], [10.701, 4.288, 10.084], [10.139, 7.154, 6.36], [5.56, 10.299, 1.885]]}}, "structure_relaxed_by_dft": {"cubic_cell_side_angstrom": 11.033, "positions_angstrom": {"Hf": [[9.644, 9.498, 8.222], [9.863, 10.331, 2.949], [3.475, 4.314, 4.931], [1.247, 6.728, 3.266], [4.795, 6.772, 3.005], [3.125, 8.209, 0.572], [2.184, 8.717, 8.534], [2.655, 4.791, 1.19], [6.296, 1.608, 5.047], [8.631, 6.992, 3.021], [2.694, 3.14, 9.306], [4.605, 6.94, 6.829], [6.555, 0.475, 7.923], [5.335, 2.557, 2.381]], "O": [[0.505, 10.41, 4.006], [1.46, 8.675, 10.44], [7.481, 9.665, 8.107], [9.446, 3.287, 0.412], [1.573, 4.846, 9.024], [1.693, 6.749, 1.071], [4.567, 8.586, 2.174], [3.791, 7.701, 9.791], [1.921, 10.682, 8.558], [2.505, 0.062, 2.34], [8.88, 0.891, 2.499], [10.371, 0.227, 8.492], [6.682, 6.726, 2.491], [6.09, 4.133, 9.061], [2.58, 6.802, 7.556], [0.613, 7.004, 5.063], [11.02, 5.63, 7.285], [9.313, 9.047, 10.185], [5.388, 1.086, 0.762], [2.112, 8.546, 2.921], [3.054, 5.548, 3.204], [4.392, 6.455, 4.949], [9.077, 3.966, 8.969], [1.88, 3.269, 4.339], [0.855, 4.756, 2.476], [6.442, 7.983, 6.679], [7.509, 0.161, 5.86], [3.223, 1.525, 10.488], [5.089, 0.11, 9.164], [6.803, 5.45, 0.202], [10.534, 7.194, 2.486], [4.12, 2.745, 8.038], [8.303, 9.095, 3.493], [8.378, 5.008, 2.463], [8.65, 7.397, 7.997], [7.243, 2.69, 3.719], [6.885, 8.014, 9.962], [3.034, 10.24, 4.784], [3.41, 2.971, 1.838], [3.788, 4.536, 10.439], [5.463, 4.687, 2.59], [1.004, 2.235, 8.731], [10.111, 3.566, 4.021], [5.516, 9.277, 4.702], [3.851, 8.911, 6.889], [2.345, 4.5, 6.54], [8.636, 7.627, 1.011], [10.641, 9.639, 1.391], [6.428, 2.477, 6.934], [8.57, 6.985, 5.026], [0.718, 0.646, 10.761], [5.603, 0.682, 3.3], [4.977, 4.785, 6.666], [10.464, 6.086, 10.548], [5.889, 6.626, 8.39], [4.699, 2.827, 4.469], [4.06, 10.109, 0.287], [9.475, 9.203, 6.193], [6.96, 3.276, 1.261], [1.457, 3.479, 0.13], [4.189, 6.419, 1.016], [0.291, 8.384, 7.897], [4.998, 0.26, 6.324], [7.157, 9.789, 0.843], [0.332, 2.185, 2.388], [7.466, 1.502, 9.321]], "Si": [[1.564, 5.482, 7.523], [4.449, 0.475, 10.567], [2.018, 10.094, 3.534], [7.95, 8.662, 11.022], [5.444, 3.583, 7.662], [7.107, 7.865, 8.268], [4.348, 9.951, 5.671], [0.575, 3.441, 3.441], [6.885, 5.006, 1.778], [0.76, 0.668, 9.123]], "Zr": [[8.971, 2.858, 2.473], [7.57, 9.184, 5.419], [1.757, 1.52, 1.138], [10.803, 7.827, 0.441], [7.726, 3.259, 10.156], [5.197, 5.962, 10.178], [10.698, 4.259, 10.034], [10.109, 7.136, 6.364], [5.567, 10.284, 1.893]]}}, "run_times": ["melt and quench on the learned potential PET-MAD-S 1.6 (with VASP's single points, to correct its pressure), 6 runs (99 to 102 atoms): 5,897 to 6,237 s each on 4 vCPUs (AMD EPYC).", "r²SCAN+rVV10 relaxation in VASP, 6 runs (99 to 102 atoms): 212 to 452 s each on 16 vCPUs (AMD EPYC, Intel Xeon).", "r²SCAN response to a field in VASP, 4 runs (99 to 102 atoms): 641 to 1,849 s each on 16 vCPUs (AMD EPYC, Intel Xeon).", "r²SCAN+rVV10 force constants in VASP, 4 runs (99 to 102 atoms): 516 to 1,447 s each on 16 vCPUs (AMD EPYC, Intel Xeon).", "r²SCAN+rVV10 elastic constants in VASP, with no result: 1,196 s on 16 vCPUs (AMD EPYC).", "HSE06 levels in VASP, 4 runs (99 to 102 atoms): 124 to 268 s each on 16 vCPUs (AMD EPYC, Intel Xeon).", "r²SCAN optical spectrum in VASP, 4 runs (99 to 102 atoms): 461 to 676 s each on 16 vCPUs (AMD EPYC, Intel Xeon).", "r²SCAN+rVV10 elastic constants in VASP, 5 runs (99 to 102 atoms): 874 to 1,342 s each on 16 vCPUs (AMD EPYC, Intel Xeon)."]}